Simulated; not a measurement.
{"formula": "V8N", "space_group": "P4_2/mnm", "property": "orbital make-up of the electronic states", "method": {"name": "r²SCAN, with Löwdin's projections of the states", "program": "our DFT code", "known_error": "In our tests on 61 crystals, our DFT code and VASP agreed within 0.05 eV on a centre and 1 point on a share nine times in ten, but another choice of orbitals often changes a share by 10 to 60% of itself, and typically moves a centre by 0.1 eV, or by 0.3 for an early metal's d and 0.7 for a metal's p."}, "notes": ["Our DFT code projects the states on free atoms' orbitals, made orthogonal by Löwdin's method, and our own script averages over energy, so counts and shares are approximate.", "A shell's centre is the mean energy of the middle 80% of its filled states, over all its element's atoms, and its marks are the means around their 10% and 90% points. Its count includes its share of the bonds, so a formally empty shell has one too.", "What a shell has below the lowest energy that is counted, as in the 2s bands of N, O and F, is left out, so its count can be short.", "Energies are from the Fermi level, and states are counted down to −12 eV. A shell may have gaps between its marks, so its centre is a mean and needn't be a level. Weight in a distant band can pull a mark far out, and the centre too.", "Densities of states are of both spins, and are converged to about 5%, except beside narrow peaks and in dips. Those at the Fermi level are averaged over about 0.1 eV, so beside a steep edge they take in its tail.", "The rest of the states lies in shells that aren't named, such as most elements' outer s, or in no orbital, as between the atoms. Most metals' empty p shells aren't projected on, so their neighbours' counts and shares take in part of that weight."], "structure": {"cell": {"a": 8.679, "c": 2.959}, "sites": [["V", "4f", 0.1569, 0.1569, 0], ["V", "4f", 0.3876, 0.3876, 0], ["V", "8i", 0.1148, 0.6269, 0], ["N", "2a", 0, 0, 0]], "relaxed_in": "r²SCAN", "starting_structure": "a calculated one from the Materials Project"}, "values": {"filled_shells": {"V 3d": {"electrons_per_atom": 3.9, "centre_eV": -1.42, "lower_mark_eV": -3.5, "upper_mark_eV": -0.3}, "N 2p": {"electrons_per_atom": 4.1, "centre_eV": -5.99, "lower_mark_eV": -6.8, "upper_mark_eV": -3.7}}, "states_at_the_fermi_level_per_eV_per_atom": 0.95, "mean_states_per_eV_per_atom_in_ranges_from_the_fermi_level": {"−1.5 to 0 eV": 1.45, "−0.3 to 0 eV": 1.14, "0 to 0.3 eV": 0.78, "0 to 1.5 eV": 0.72}, "shares_at_the_fermi_level_percent": {"V 3d": 91, "N 2p": 1, "the rest": 8}, "states_at_the_fermi_level_per_eV_per_atom_of_its_element": {"V 3d": 0.98, "N 2p": 0.053}}, "ground_state": {"method": "r²SCAN", "program": "our DFT code", "energy_above_hull_meV_per_atom": 0, "magnetic_order": "none"}, "notes_on_the_results": {"notes": ["Within 1.5 eV of the Fermi level the density of states, per eV and atom and averaged over about 0.1 eV, is highest (1.83) at −0.85 eV. It stays above half of that from −1.73 to +0.03 eV. Within 1.5 eV of the Fermi level it is lowest (0.43) at +0.50 eV."]}, "run_times": {"this_property": ["Our DFT code, r²SCAN single point with density of states (18 atoms, 192 k-points, 1,408-point k-mesh for the density of states): 26 s on 16 vCPUs (AMD EPYC)."]}}